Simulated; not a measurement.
{"material": "rutile TiO₂ with 1 Sc for Ti and 1 P for Ti in 16 formula units, in the lowest arrangement found, stress-free", "wanted": "its permittivity, soft modes and gap, as a capacitor's dielectric", "series": ["rutile TiO₂ with 1 M for Ti and 1 P for Ti in 16 formula units, in the lowest arrangement found, stress-free: M changes", "rutile TiO₂ with 1 Sc for Ti in 16 formula units, made neutral, in the lowest arrangement found, stress-free: what makes it neutral changes", "rutile TiO₂ with 1 Sc for Ti and 1 M for Ti in 16 formula units, in the lowest arrangement found, stress-free: M changes", "rutile TiO₂ with n times 1 Sc for Ti and 1 P for Ti, in the lowest arrangement found, stress-free: the share changes"], "method": "Plane-wave PAW DFT in VASP 6.6.1 (a patched build, r10 and r13), at 0 K and without spin, in a neutral periodic cell, Ti₁₄ScPO₃₂. It has a cutoff of 600 eV, mostly the GW potentials, a correction for Pulay stress, and 8 k-points, moved a quarter of a step off Γ. The learned potential PET-MAD relaxed all 6 distinct arrangements of the added and missing atoms. It then searched for distortions from 190 shaken starts, and PBEsol relaxed its lowest 6 minima and went on from the lowest. The arrangements had two searches, of which the second and longer favoured symmetric ones, and replaced the first only if PBEsol put it 3 meV per formula unit lower. Each functional relaxed the atoms and the lattice itself, and went on downhill wherever a vibration at Γ was unstable, alone or with a strain, whose stiffness was taken from the learned potential. So only distortions with this cell's period were tried. Force constants are by central differences: along all 141 directions in PBEsol, and along the soft and polar ones (19 in r²SCAN+rVV10 and 19 in the LDA) in the others, with PBEsol's between the rest. Optical permittivities and Born charges are by perturbation theory, which VASP doesn't have for meta-GGAs. So each permittivity that is labelled r²SCAN+rVV10 has that functional's structure and forces, but PBEsol's optical part and Born charges on that structure. For fields of 1 MV/cm, the atoms are relaxed at fixed strain under the field's forces on their zero-field Born charges, with the symmetry that the field leaves. Gaps are on a finer mesh through Γ. A hybrid's is for the r²SCAN+rVV10 structure, as PBEsol's gap there plus the hybrid's change from it on a coarse mesh. The dielectric-dependent hybrid is PBE0 with its share of exact exchange set to 1 over PBEsol's mean optical permittivity there.", "definitions": "Permittivities are relative and at fixed strain, for one domain with classical ions at 0 K, and have no part from moving walls, hopping defects or carriers. a, b and c are the conventional axes of the ideal rutile structure, as this cell deforms them. Where it shears them, values along a, b and c are along the three perpendicular directions that lie nearest to them. A mean is a third of the trace. A numerical range is for every force constant being 0.1 eV/Å² stiffer or softer, and a permittivity is given as over a value where a direction that carries a dipole is too flat to resolve. The permittivity between two fields is the change in electric displacement over the change in field, each applied to the relaxed cell. An axis's soft mode is the lowest transverse vibration that gives at least a tenth of the ions' permittivity along it, or else the one that gives most. Where several give about a tenth, a slight change in the forces can change which that is. A negative frequency is an imaginary one. A polar distortion is one that allows a polarisation which the ions on their ideal sites wouldn't, and may be only a dopant's off-centring. Shifts are from the nearest ideal sites, less the anions' mean shift. Their polarisation has no part from the electrons, and includes that of the atoms that move around a dopant or vacancy, which isn't ferroelectricity. Space groups hold within 0.012 Å, and coordinations are Hoppe's effective ones. A cell's framework is the bonds of the cations on Ti's sites, up to 1.3 times each one's mean length. The cell counts as its phase while it keeps most of the ideal framework's bonds, gains few others, and keeps roughly its shape, so it may be tilted, distorted, or rebuilt around a dopant.", "known_errors": ["Against measurements, where the first method is judged by marks that were set beforehand. In these checks alone, a cell with any polar distortion counts as having a 1/ε of 0, since none of the measured crystals is ferroelectric.", "1/ε of rutile, anatase, SnO₂ and GeO₂ at room temperature, in r²SCAN+rVV10, PBEsol and the LDA: 7 values are off by a mean 27%, 31% and 21%, or with signs −23%, −31% and −19% (mark 20%). That misses.", "1/ε of rutile, titanates and BaZrO₃ under 50 K, in r²SCAN+rVV10, PBEsol and the LDA: 6 values are off by a mean 32%, 49% and 31%, or with signs −27%, −49% and −2.7% (mark 20%). That misses.", "1/ε between undoped oxides or their axes, in r²SCAN+rVV10, PBEsol and the LDA: 20 changes are off by 23%, 24% and 26% of their mean size (mark 50%); the sign is right in 20, 20 and 20 of 20 (mark 80%). That passes. Scored again afterwards, with each polar cell's own permittivity: 20 changes are off by 24%, 26% and 26% of their mean size; the sign is right in 20, 19 and 20 of 20.", "1/ε with doping or alloying, in rutile, perovskites and MgO, where Al in rutile has only a sign, in r²SCAN+rVV10, PBEsol and the LDA: 7 changes are off by 132%, 122% and 136% of their mean size (mark 50%); the sign is right in 8, 5 and 7 of 10 (mark 80%). That misses. Scored again afterwards, with each polar cell's own permittivity: 7 changes are off by 62%, 72% and 63% of their mean size; the sign is right in 8, 6 and 7 of 10.", "SrTiO₃'s permittivity between ±1 MV/cm at room temperature, from a fit that is probably extrapolated, and which of two directions in rutile a field lowers more, in r²SCAN+rVV10, PBEsol and the LDA: 1 value is off by 39%, 54% and 17%, or with signs 39%, 54% and 17% (mark 30%); the sign is right in 1, 1 and 1 of 1 (mark 100%). That misses.", "Undoped oxides' soft modes at room temperature, in r²SCAN+rVV10, PBEsol and the LDA: 11 values are off by a mean 17%, 27% and 15%, or with signs −14%, −27% and −9% (mark 15%). That misses.", "Undoped oxides' lattice constants at room temperature, in r²SCAN+rVV10, PBEsol and the LDA: 12 values are off by a mean 0.2%, 0.3% and 1.2%, or with signs −0.2%, −0.3% and −1.2% (mark 0.5%). That passes.", "Undoped oxides' optical permittivity, which for the first method is PBEsol's on its structure, in r²SCAN+rVV10, PBEsol and the LDA: 7 values are off by a mean 15%, 16% and 15%, or with signs 15%, 16% and 15% (mark 10%). That misses.", "Undoped oxides' gaps, mostly optical ones, in HSE06, the dielectric-dependent hybrid, r²SCAN+rVV10, PBEsol and the LDA: 18 values are off by a mean 8%, 6%, 29%, 42% and 40%, or with signs −2.6%, 3.0%, −29%, −42% and −40% (mark 10%); 11 changes are off by 38%, 20%, 38%, 48% and 43% of their mean size (mark 50%); the sign is right in 10, 11, 10, 9 and 10 of 11 (mark 80%). That passes.", "Undoped rutile TiO₂ is much too soft here. Its permittivity in r²SCAN+rVV10 is about 270 along a and 440 along c, against a measured 90 and 167 at room temperature, and 115 and 251 at 4 K (Samara and Peercy). So it probably turns polar too readily with strain or dopants. In PBEsol even the stress-free crystal distorts, by its vibration at (½, ½, ¼), which the real one doesn't.", "A ferroelectric cell's permittivity is that of one frozen domain. So a dopant or strain that makes it more polar can lower it here, and yet raise it at room temperature, by bringing the Curie point nearer. No such permittivity has a check against measurements.", "A finer k-mesh moved a soft mode's force constant by up to 0.1 eV/Å² in rutile, anatase and SrTiO₃, which is about 3% of a permittivity of 100, and 30% of one of 1,000. Equivalent axes can differ by as much. Four cases were repeated whole on finer meshes, which moved their gaps by under 1%.", "In the first 63 repeats in Quantum ESPRESSO, with other potentials, PBEsol's 1/ε differed by a median 3%. Soft crystals differed more: KTaO₃'s permittivity was about 330 here and 2,500 there, and BaO's 109 and 75.", "A doped cell is one arrangement, and not an average over them. So the arrangement, and the cell's shape, can decide the sign of a change, and of a trend with the share.", "The learned potential slightly favours polar forms. Of the first 135 cells that were searched again from another seed, two ended lower, by 1 and 4 meV per formula unit. "], "doubts": ["Some of these results are doubtful; see the notes after them."], "static_permittivity_along_a_b_c": {"r²SCAN+rVV10": [228, 228, 610], "PBEsol": [177, 177, 379], "LDA": [232, 232, 410]}, "mean_static_permittivity": {"r²SCAN+rVV10": 357, "PBEsol": 245, "LDA": 291}, "principal_static_permittivities": {"r²SCAN+rVV10": [128, 328, 610], "PBEsol": [163, 191, 379], "LDA": [107, 357, 410]}, "optical_permittivity_along_a_b_c": {"PBEsol on the r²SCAN+rVV10 structure": [6.93, 6.93, 8.28], "PBEsol": [6.83, 6.83, 8.19], "LDA": [6.97, 6.97, 8.28]}, "along c (the most polarisable axis in PBEsol)": {"static_permittivity's_numerical_range": {"r²SCAN+rVV10": [460, 1030], "PBEsol": [342, 428], "LDA": [346, 520]}, "permittivity_between_fields_of_±1_MV_per_cm": {"r²SCAN+rVV10": 228, "PBEsol": 296, "LDA": 213}, "polarisation_gained_in_each_field_uC_per_cm2": {"r²SCAN+rVV10": [20.14, 20.14], "PBEsol": [18.57, 33.62], "LDA": [18.79, 18.79]}, "energy_stored_in_each_field_J_per_cm3": {"r²SCAN+rVV10": [7.96, 7.96], "PBEsol": [7.74, 7.85], "LDA": [7.78, 7.78]}}, "soft_mode_along_a_b_c_per_cm": {"r²SCAN+rVV10": [44, 44, 37], "PBEsol": [98, 98, 68], "LDA": [44, 44, 48]}, "its_share_of_the_ions'_permittivity": {"r²SCAN+rVV10": [0.34, 0.34, 0.71], "PBEsol": [0.19, 0.19, 0.3], "LDA": [0.49, 0.49, 0.61]}, "the_cell's_lowest_and_highest_optical_vibration_per_cm": {"PBEsol": [65, 804]}, "gap_eV": {"r²SCAN+rVV10": 2.12, "PBEsol": 1.78, "LDA": 1.73, "HSE06": 3.32, "dielectric-dependent hybrid": 2.99}, "dielectric-dependent_hybrid's_share_of_exact_exchange": 0.136, "space_group": {"r²SCAN+rVV10": "Fmm2, with a polar distortion", "PBEsol": "Cm, with a polar distortion", "LDA": "Fmmm"}, "a_b_c_A": {"r²SCAN+rVV10": [4.564, 4.564, 2.948], "PBEsol": [4.573, 4.573, 2.939], "LDA": [4.53, 4.53, 2.919]}, "angles_deg": {"r²SCAN+rVV10": [90.0, 90.0, 90.0], "PBEsol": [90.0, 90.0, 90.0], "LDA": [90.0, 90.0, 90.1]}, "volume_per_formula_unit_A3": {"r²SCAN+rVV10": 30.69, "PBEsol": 30.73, "LDA": 29.95}, "mean_polar_shift_of_Ti_along_a_b_c_A": {"r²SCAN+rVV10": [0.012, 0.012, 0.0], "PBEsol": [0.021, 0.021, 0.022], "LDA": [0.0, 0.0, 0.0]}, "polarisation_of_the_ions'_shifts_by_formal_charges_uC_per_cm2": {"r²SCAN+rVV10": 3.1, "PBEsol": 6.9, "LDA": 0.0}, "what_explains_them_in_r²SCAN+rVV10": {"by_element": {"Ti": {"mean_bond_A": 1.949, "shortest_bond_A": 1.852, "coordination": 5.9, "largest_shift_A": 0.06, "mean_PBEsol_born_charge_along_a_b_c_e": [6.1, 6.1, 7.46]}, "P": {"mean_bond_A": 1.736, "shortest_bond_A": 1.719, "coordination": 6.0, "largest_shift_A": 0.0, "mean_PBEsol_born_charge_along_a_b_c_e": [5.67, 5.67, 6.15]}, "Sc": {"mean_bond_A": 2.082, "shortest_bond_A": 2.069, "coordination": 6.0, "largest_shift_A": 0.01, "mean_PBEsol_born_charge_along_a_b_c_e": [4.25, 4.25, 5.1]}, "O": {"largest_shift_A": 0.23, "mean_PBEsol_born_charge_along_a_b_c_e": [-2.98, -2.98, -3.61]}}, "framework's_bonds": {"ideal": 96, "lost": 0, "new": 0}, "valence_edge": {"over_the_mean_potential_at_the_oxygen_cores_eV": 122.89, "elements'_shares": {"O": 0.97}}, "conduction_edge": {"over_the_mean_potential_at_the_oxygen_cores_eV": 125.01, "elements'_shares": {"Ti": 0.95, "O": 0.05}}}, "changes": {"from": "rutile TiO₂, stress-free", "1000 over the mean static permittivity": {"r²SCAN+rVV10": -0.3, "PBEsol": 2.0, "LDA": -0.7, "methods_agree_on_the_sign": "no"}, "the permittivity between fields of ±1 MV/cm along the most polarisable axis": {"r²SCAN+rVV10": -76.0, "PBEsol": -119.0, "LDA": -59.0, "methods_agree_on_the_sign": "yes"}, "the gap, in eV": {"r²SCAN+rVV10": -0.09, "PBEsol": -0.09, "LDA": -0.11, "HSE06": -0.08, "dielectric-dependent hybrid": -0.01, "methods_agree_on_the_sign": "too close to tell"}}, "r²SCAN+rVV10_structure": {"cell_A": [[4.562, 4.562, 5.895], [4.562, 4.562, -5.895], [-4.565, 4.565, -5.895]], "fractional_positions": {"Ti": "0.1246 0.3746 0.0000; 0.0040 0.9948 0.0095; 0.3743 0.1243 0.0000; 0.1293 0.8771 0.5000; 0.0033 0.5023 0.5000; 0.2523 0.2533 0.5000; 0.6271 0.3793 0.5000; 0.5027 0.0021 0.5000; 0.2544 0.7445 0.0095; 0.6246 0.8746 0.0000; 0.4945 0.5044 0.9905; 0.8743 0.6243 0.0000; 0.7448 0.2540 0.9905; 0.7521 0.7527 0.5000", "P": "0.3745 0.6245 0.5000", "Sc": "0.8756 0.1256 0.5000", "O": "0.1129 0.0899 0.5000; 0.2179 0.2725 0.6954; 0.4725 0.0270 0.6956; 0.0225 0.4679 0.3046; 0.1002 0.5943 0.0060; 0.2769 0.2226 0.3044; 0.1549 0.1486 0.0061; 0.3443 0.3502 0.9940; 0.5942 0.1004 0.9940; 0.0372 0.9619 0.8253; 0.2746 0.7245 0.8048; 0.1764 0.6408 0.5000; 0.3570 0.8220 0.5000; 0.5113 0.4873 0.7740; 0.2373 0.7613 0.2260; 0.3908 0.4264 0.5000; 0.5720 0.6070 0.5000; 0.7794 0.2198 0.8048; 0.4745 0.5246 0.1952; 0.6374 0.1610 0.5000; 0.8399 0.3629 0.5000; 0.7119 0.2872 0.1747; 0.9698 0.0294 0.1952; 0.7271 0.7816 0.6955; 0.9726 0.5269 0.6956; 0.5316 0.9771 0.3045; 0.4047 0.8988 0.0061; 0.7770 0.7225 0.3044; 0.6488 0.6547 0.9939; 0.8504 0.8442 0.0060; 0.8986 0.4049 0.9939; 0.9110 0.8874 0.5000"}}, "notes_on_the_results": {"doubts": ["In r²SCAN+rVV10 and the LDA a vibration that carries a dipole is so soft that the static permittivity along c (the most polarisable axis in PBEsol) is uncertain by more than 20%.", "The cell has a polar distortion in r²SCAN+rVV10 and PBEsol but not in the LDA, so their static permittivities lie on opposite sides of a polar instability.", "In PBEsol a field of 1 MV/cm seems to switch the cell to another polarisation or form, which may even lie slightly lower, so the permittivity between the fields includes that jump, and may not be reversible.", "In r²SCAN+rVV10 and PBEsol the cell is polar, so its permittivity may be a frozen ferroelectric's, and far from that at room temperature."]}, "run_times": ["a search with the learned potential PET-MAD, 3 runs (48 atoms): 214 to 305 s each on 16 vCPUs (AMD EPYC, Intel Xeon).", "a search with the learned potential PET-MAD, 3 runs (48 atoms): 318 to 542 s each on 32 vCPUs (AMD EPYC).", "PBEsol relaxation in VASP, 21 runs (48 atoms): 150 to 1,264 s each on 32 vCPUs (AMD EPYC, Intel Xeon).", "PBEsol forces on displaced atoms in VASP, 36 runs (48 atoms): 999 to 2,902 s each on 32 vCPUs (AMD EPYC, Intel Xeon).", "r²SCAN+rVV10 relaxation in VASP, 9 runs (48 atoms): 704 to 2,065 s each on 32 vCPUs (AMD EPYC, Intel Xeon).", "PBEsol permittivity and Born charges by perturbation theory in VASP, 4 runs (48 atoms): 1,981 to 4,109 s each on 32 vCPUs (AMD EPYC, Intel Xeon).", "r²SCAN+rVV10 forces on displaced atoms in VASP, 14 runs (48 atoms): 492 to 2,520 s each on 32 vCPUs (AMD EPYC, Intel Xeon).", "LDA relaxation in VASP, 7 runs (48 atoms): 323 to 1,240 s each on 32 vCPUs (AMD EPYC, Intel Xeon).", "LDA forces on displaced atoms in VASP, 12 runs (48 atoms): 177 to 1,464 s each on 32 vCPUs (AMD EPYC, Intel Xeon).", "r²SCAN+rVV10 relaxation under constant forces in VASP, 3 runs (48 atoms): 1,230 to 3,027 s each on 32 vCPUs (AMD EPYC).", "r²SCAN+rVV10 levels on a fine mesh in VASP (48 atoms): 943 s on 32 vCPUs (AMD EPYC).", "PBEsol relaxation under constant forces in VASP, 3 runs (48 atoms): 381 to 1,220 s each on 32 vCPUs (AMD EPYC).", "PBEsol levels on a fine mesh in VASP, 4 runs (48 atoms): 756 to 1,401 s each on 32 vCPUs (AMD EPYC, Intel Xeon).", "LDA permittivity and Born charges by perturbation theory in VASP (48 atoms): 2,843 s on 32 vCPUs (Intel Xeon).", "LDA relaxation under constant forces in VASP (48 atoms): 1,029 s on 32 vCPUs (AMD EPYC).", "LDA levels on a fine mesh in VASP (48 atoms): 944 s on 32 vCPUs (AMD EPYC).", "HSE06 single point in VASP, 3 runs (48 atoms): 1,044 to 1,574 s each on 32 vCPUs (AMD EPYC, Intel Xeon).", "dielectric-dependent hybrid single point in VASP (48 atoms): 1,376 s on 32 vCPUs (AMD EPYC)."]}